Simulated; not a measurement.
{"formula": "Cu2CdGeSe4", "space_group": "I-42m", "property": "elastic stiffness", "method": {"name": "r²SCAN, from the stresses under strains of about 1% with the atoms relaxed, at 0 K", "program": "dft", "known_error": "In our tests of r²SCAN on semiconductors and insulators without moments, the bulk modulus was typically 6% from the measured one (167 crystals), and the shear modulus 4%, mostly too high (57)."}, "notes": ["The constants are the independent ones, in Voigt's notation, with x along a and y in the plane of a and b.", "The first three moduli are a polycrystal's, as Hill's means of Reuss's and Voigt's bounds, and they give the sound speeds and the Debye temperature. The hydrostatic bulk modulus is a single crystal's, in the limit of zero pressure. The minimum conductivity is Cahill's estimate of what vibrations alone would carry in the same solid fully disordered, at high temperature, and isn't the crystal's.", "An elastically stable crystal can still have unstable vibrations.", "The remaining notes are on the crystal's structure and ground state.", "r²SCAN puts Cu's and Ag's filled d levels too high, so such a compound's gap is typically 0.6 to 1.1 eV too narrow, and can close."], "caution": "The crystal's structure or ground state is in some doubt; see the notes after the results.", "structure": {"cell": {"a": 5.774, "c": 11.083}, "sites": [["Cu", "4d", 0, 0.5, 0.25], ["Cd", "2a", 0, 0, 0], ["Ge", "2b", 0, 0, 0.5], ["Se", "8i", 0.2306, 0.2306, 0.3647]], "relaxed_in": "r²SCAN", "starting_structure": "a calculated one from the Materials Project"}, "values": {"bulk_modulus_GPa": 64.1, "shear_modulus_GPa": 24.9, "young_modulus_GPa": 66.3, "poisson_ratio": 0.33, "elastically_stable": true, "elastic_constants_GPa": {"C11": 86.6, "C12": 55.9, "C13": 53.4, "C33": 79.6, "C44": 34.5, "C66": 36.2}, "density_g_per_cm3": 5.65, "hydrostatic_bulk_modulus_GPa": 64.0, "bulk_modulus_bounds_GPa": [64.0, 64.2], "shear_modulus_bounds_GPa": [22.8, 27.0], "universal_anisotropy_index": 0.92, "bulk_over_shear_modulus": 2.57, "young_moduli_along_x_y_z_GPa": [42.8, 42.8, 39.6], "linear_compressibilities_along_x_y_z_per_TPa": [4.65, 4.65, 6.33], "longitudinal_sound_speed_km_per_s": 4.15, "transverse_sound_speed_km_per_s": 2.1, "mean_sound_speed_km_per_s": 2.36, "debye_temperature_K": 246, "minimum_lattice_thermal_conductivity_W_per_m_K": 0.57}, "measured": ["Measured: density 5.45 g/cm³ (α, stannite type).", "Measured: density 5.707 g/cm³ (stannite, 300 K, X-ray)."], "ground_state": {"method": "r²SCAN", "program": "dft", "energy_above_hull_meV_per_atom": 3, "magnetic_order": "none"}, "notes_on_the_results": {"notes": ["The remaining notes are on the crystal's structure and ground state.", "Learned potentials relaxed some other structures of this formula and put them higher, and DFT didn't calculate them, so one may still be lower."]}, "run_times": {"this_property": ["r²SCAN relaxation in a fixed cell for the elastic constants, 4 runs (8 atoms, 12×12×12 k-mesh): from 86 s (5 steps) to 3.6 min (6 steps) on 16 vCPUs, summing to 10 min."]}}